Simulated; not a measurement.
{"material": "amorphous La₃₈Hf₂₆Si₁₉Al₁₇ oxide", "family": "amorphous high-κ oxides", "design": {"base": "La", "second": "Al", "second_percent": 17, "third": "Si", "third_percent": 19, "fourth": "Hf", "fourth_percent": 26, "nitrogen": 0}, "nominal_atomic_percent": {"Al": 6.24, "Hf": 9.54, "La": 13.94, "O": 63.3, "Si": 6.97}, "method": "One cell of this glass, which learned potentials quenched from the melt and DFT then relaxed. One cell's values scatter about the glass's. Springs kept the hot anions from pairing. So fast a quench leaves more disorder than a real glass has, and the composition may really crystallise or unmix. VASP then calculated the cells in r²SCAN+rVV10 at one k-point, without spin. A cell counts as relaxed if no force is over 0.15 eV/Å. A learned potential proposes how the ions follow a strain or a field, and directions in which it slides are pinned. That can leave one cell's modulus a fifth too high. The moduli are Voigt's averages, an upper bound. Neighbours are counted within 1.32 times the cation's usual distance to its three nearest anions, and their means are over the cations. The mean bond length averages each kind of bond's median. The formation energy is from the elements' crystals and molecules, whose runs had their own cutoff and k-meshes, with no correction. The electrons' responses are plain r²SCAN's. The spectrum is of independent electrons on a finer mesh, with the empty bands raised by HSE06's shift. Tauc's line is fitted where α is 30,000 to 200,000 per cm, and no gap is given where it ends well below the cells' lowest transitions. The index is at 633 nm, from ε∞ in a finite field, with that spectrum's dispersion.", "check_against_measurements": {"summary": "Against measurements on dense films and bulk glasses of oxides and oxynitrides, this method's mean error, and its root-mean-square error in a change, were: density 1% low and 5% (45 cases); Young's modulus 18% low and 21% (29 cases); index 1% high and 3% (34 cases); dielectric constant κ 3% low and 37% (76 cases); Tauc gap 13% low and 23% (31 cases, and 1 with no value). Over amorphous materials of all sorts, they were 1% high and 2% for 50 bond lengths, and 1% high and 13% for 53 coordination numbers. No formation energy or thermal conductivity was compared.", "properties": {"density": {"bar": "met", "least_change_taken_as_resolved": "12%"}, "Young's modulus": {"bar": "missed, with an error in a change of 21% (23% among films), against a bar of 11% and 64% for predicting no change", "least_change_taken_as_resolved": "26%"}, "refractive index": {"bar": "missed, with an error in a change of 4.1% among films, against a bar of 3.5% and 19% for predicting no change", "least_change_taken_as_resolved": "7%"}, "dielectric constant κ": {"bar": "missed, with an error in a change of 37% (45% among films), against a bar of 15% and 90% for predicting no change", "least_change_taken_as_resolved": "57%"}, "Tauc gap": {"bar": "missed, with an error in a change of 23%, against a bar of 9% and 39% for predicting no change", "least_change_taken_as_resolved": "26%"}, "mean bond length": {"bar": "missed, with an error in a change of 2.7% among films, against a bar of 2% and 22% for predicting no change", "least_change_taken_as_resolved": "4%"}, "mean coordination number": {"bar": "missed, with an error in a change of 13% (15% among films), against a bar of 10% and 69% for predicting no change", "least_change_taken_as_resolved": "17%"}}}, "atoms_in_the_cell": {"Al": 6, "Hf": 10, "La": 14, "O": 64, "Si": 7}, "density_g_per_cm3": 5.996, "youngs_modulus_gpa": 91.139, "mean_coordination": 5.757, "mean_bond_length_angstrom": 2.167, "formation_energy_ev_per_atom": -3.546, "bulk_modulus_gpa": 82.9, "shear_modulus_gpa": 34.607, "failures": [], "structure_from_the_learned_potential": {"cubic_cell_side_angstrom": 11.232, "positions_angstrom": {"Al": [[7.52, 4.4, 2.673], [4.879, 3.822, 3.089], [8.21, 7.851, 8.924], [8.838, 2.212, 3.899], [2.584, 3.216, 9.676], [6.518, 5.989, 7.59]], "Hf": [[2.395, 2.644, 1.823], [0.589, 5.018, 0.348], [3.275, 2.615, 5.247], [5.286, 1.035, 10.947], [9.732, 5.219, 9.054], [5.925, 1.078, 3.109], [11.141, 9.539, 7.824], [5.262, 3.225, 8.685], [8.826, 6.56, 0.937], [3.98, 5.659, 6.052]], "La": [[8.365, 2.775, 0.125], [3.032, 10.378, 2.114], [6.795, 7.346, 3.756], [5.393, 5.327, 0.13], [0.527, 8.416, 0.252], [8.222, 9.891, 1.488], [2.742, 6.868, 9.248], [2.647, 6.307, 2.803], [10.624, 4.9, 3.842], [2.524, 10.86, 9.3], [10.448, 2.038, 7.657], [4.697, 9.204, 6.304], [0.0, 8.658, 3.834], [8.292, 10.098, 5.647]], "O": [[6.281, 1.201, 8.973], [6.32, 4.879, 8.92], [6.709, 8.493, 5.778], [9.893, 4.589, 11.121], [3.197, 0.697, 5.902], [4.077, 7.218, 4.836], [1.103, 8.579, 9.089], [10.804, 4.74, 7.214], [5.164, 10.502, 3.316], [9.371, 9.017, 8.438], [4.105, 3.562, 6.923], [10.553, 9.401, 5.913], [7.194, 7.691, 1.495], [1.113, 4.273, 2.255], [6.679, 8.619, 9.193], [7.512, 4.892, 0.895], [1.503, 3.538, 5.871], [1.574, 2.147, 3.829], [3.656, 4.498, 4.36], [1.695, 3.28, 11.161], [1.96, 9.892, 6.9], [6.169, 11.176, 6.594], [0.56, 0.694, 5.758], [6.742, 2.657, 7.07], [8.621, 6.591, 10.106], [2.209, 5.71, 7.136], [7.916, 3.577, 4.747], [10.248, 2.57, 5.027], [0.223, 0.121, 8.566], [2.114, 6.356, 0.304], [5.115, 10.241, 10.682], [9.451, 8.444, 0.375], [9.663, 0.858, 0.779], [8.176, 6.516, 7.697], [0.351, 5.801, 9.628], [5.889, 2.981, 10.701], [4.088, 9.111, 8.637], [7.743, 0.838, 3.976], [10.905, 10.088, 1.879], [3.726, 1.247, 0.858], [6.353, 2.991, 2.385], [1.902, 8.378, 2.302], [1.124, 1.036, 1.482], [5.498, 2.679, 4.824], [6.184, 5.052, 6.045], [8.519, 0.743, 7.346], [5.93, 5.287, 3.109], [9.02, 3.251, 2.5], [0.836, 6.517, 4.249], [10.819, 6.427, 1.569], [2.201, 9.987, 11.229], [6.623, 0.674, 1.183], [10.471, 0.933, 3.312], [4.695, 7.51, 10.591], [8.594, 5.861, 3.09], [3.704, 1.851, 9.408], [9.16, 3.3, 9.035], [3.775, 4.501, 9.575], [4.917, 6.778, 7.455], [3.931, 2.102, 3.238], [1.868, 10.263, 4.251], [1.38, 3.351, 8.414], [8.688, 9.025, 3.608], [3.825, 4.219, 1.67]], "Si": [[1.174, 4.429, 7.181], [5.219, 8.846, 9.826], [1.918, 10.946, 5.69], [0.21, 1.61, 4.458], [6.939, 1.005, 7.506], [10.887, 0.455, 1.726], [6.603, 3.508, 5.66]]}}, "structure_relaxed_by_dft": {"cubic_cell_side_angstrom": 11.229, "positions_angstrom": {"Al": [[7.522, 4.391, 2.692], [4.874, 3.805, 3.09], [8.224, 7.849, 8.944], [8.843, 2.197, 3.888], [2.581, 3.211, 9.681], [6.531, 5.999, 7.583]], "Hf": [[2.386, 2.651, 1.828], [0.591, 5.025, 0.35], [3.271, 2.618, 5.251], [5.277, 1.041, 10.949], [9.724, 5.216, 9.056], [5.915, 1.076, 3.112], [11.157, 9.526, 7.825], [5.266, 3.223, 8.676], [8.825, 6.563, 0.95], [3.998, 5.652, 6.052]], "La": [[8.357, 2.779, 0.133], [3.017, 10.395, 2.106], [6.771, 7.338, 3.743], [5.39, 5.305, 0.139], [0.53, 8.422, 0.245], [8.203, 9.895, 1.486], [2.759, 6.845, 9.244], [2.644, 6.295, 2.811], [10.623, 4.896, 3.855], [2.547, 10.852, 9.272], [10.456, 2.032, 7.663], [4.68, 9.207, 6.263], [11.228, 8.647, 3.829], [8.293, 10.086, 5.641]], "O": [[6.285, 1.215, 8.973], [6.323, 4.876, 8.903], [6.703, 8.481, 5.766], [9.891, 4.599, 11.125], [3.203, 0.693, 5.905], [4.091, 7.215, 4.816], [1.135, 8.57, 9.084], [10.797, 4.749, 7.214], [5.157, 10.483, 3.3], [9.4, 9.003, 8.469], [4.106, 3.57, 6.922], [10.546, 9.396, 5.914], [7.171, 7.696, 1.495], [1.106, 4.282, 2.263], [6.7, 8.636, 9.195], [7.513, 4.893, 0.912], [1.49, 3.517, 5.876], [1.572, 2.152, 3.828], [3.653, 4.488, 4.362], [1.69, 3.284, 11.165], [1.96, 9.878, 6.887], [6.156, 11.167, 6.595], [0.554, 0.698, 5.77], [6.744, 2.65, 7.052], [8.592, 6.57, 10.118], [2.214, 5.704, 7.124], [7.905, 3.579, 4.712], [10.236, 2.574, 5.04], [0.242, 0.119, 8.56], [2.124, 6.359, 0.299], [5.103, 10.253, 10.656], [9.437, 8.442, 0.37], [9.634, 0.854, 0.798], [8.196, 6.519, 7.702], [0.349, 5.81, 9.634], [5.895, 2.981, 10.703], [4.104, 9.105, 8.61], [7.735, 0.833, 3.983], [10.906, 10.086, 1.88], [3.72, 1.257, 0.866], [6.355, 2.979, 2.384], [1.915, 8.373, 2.299], [1.107, 1.057, 1.482], [5.486, 2.687, 4.816], [6.193, 5.053, 6.043], [8.523, 0.733, 7.339], [5.922, 5.271, 3.107], [9.024, 3.252, 2.495], [0.828, 6.517, 4.259], [10.819, 6.442, 1.57], [2.191, 10.009, 11.219], [6.619, 0.667, 1.183], [10.46, 0.937, 3.325], [4.718, 7.51, 10.582], [8.592, 5.861, 3.099], [3.702, 1.848, 9.409], [9.169, 3.294, 9.038], [3.776, 4.494, 9.58], [4.915, 6.77, 7.456], [3.929, 2.091, 3.237], [1.85, 10.283, 4.237], [1.376, 3.361, 8.423], [8.69, 9.018, 3.6], [3.822, 4.217, 1.674]], "Si": [[1.17, 4.43, 7.178], [5.228, 8.852, 9.81], [1.914, 10.95, 5.687], [0.21, 1.622, 4.471], [6.939, 1.003, 7.502], [10.875, 0.46, 1.737], [6.602, 3.509, 5.649]]}}, "run_times": ["melt and quench on the learned potential PET-MAD-S 1.6 (with VASP's single points, to correct its pressure), 6 runs (98 to 101 atoms): 4,040 to 12,824 s each on 4 vCPUs (AMD EPYC, Intel Xeon).", "r²SCAN+rVV10 relaxation in VASP, 6 runs (98 to 101 atoms): 375 to 1,686 s each on 16 vCPUs (AMD EPYC, Intel Xeon).", "r²SCAN response to a field in VASP, 4 runs (98 to 101 atoms): 1,722 to 3,890 s each on 16 vCPUs (AMD EPYC).", "r²SCAN+rVV10 force constants in VASP, 4 runs (98 to 101 atoms): 681 to 1,300 s each on 16 vCPUs (AMD EPYC, Intel Xeon).", "r²SCAN+rVV10 elastic constants in VASP, 6 runs (98 to 101 atoms): 1,570 to 2,872 s each on 16 vCPUs (AMD EPYC).", "HSE06 levels in VASP, 4 runs (98 to 101 atoms): 264 to 467 s each on 16 vCPUs (AMD EPYC, Intel Xeon).", "r²SCAN optical spectrum in VASP, 4 runs (98 to 101 atoms): 876 to 1,402 s each on 16 vCPUs (AMD EPYC, Intel Xeon)."]}